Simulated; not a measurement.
{"film": "amorphous Hf₂Si₂O₅N₂", "gas": "N₂", "method": "Plane-wave PAW DFT in VASP 6.6.1, at Γ, in fixed periodic cells with one neutral molecule or atom of the gas. The learned potential PET-MAD-S 1.6, with D3, proposed the sites and paths, and chose the optimiser's steps. Any structure here was then relaxed on r²SCAN+rVV10's own forces, with a cutoff of 400 eV and VASP's standard PAW datasets for most non-metals. Those settings also gave the vibrations, and leave multiple bonds such as N₂'s about 1% too long. Energies are single points at those structures, with more accurate datasets and a cutoff of 600 eV, in r²SCAN+rVV10, rev-vdW-DF2, PBE0-D3(BJ) and r²SCAN. The last lacks long-range dispersion, and any of them may prefer another site or path than the first's. Spin is assumed to be absent. Energies have no zero-point or thermal term, unless they say so.", "cells": "The film is modelled by 6 periodic cells, with no surface, which were chosen from 12 for a low energy, a wide gap and few dangling bonds. First the learned potential PET-MAD-S 1.6 quenched them from the melt at a median of about 70 K/ps, with springs to keep hot anions from pairing. r²SCAN, in an earlier build of our DFT code, then aged each by keeping whichever of over 100 local disturbances lowered it, and r²SCAN+rVV10 relaxed it to zero stress. This case tried 5 of them, with their atoms relaxed again in VASP.", "check_against_measurements": "This case has no verdict of its own. r²SCAN+rVV10's medians, with zero-point energy, were compared with measurements by marks that were set beforehand. For He, Ne, H₂, O₂, Ar and N₂ in plain, melt-quenched amorphous SiO₂ they're 0.07 eV from silica glass's heats of solution on average, and five bind too strongly. That passes the mark of 0.1 eV, but is 64% of their mean size, so it shows little more than that they're small. SiO₂ of ordinary density that was built by bond switching does the same.", "known_errors": "These are in r²SCAN+rVV10, with percentages of the values' mean size. A case's cells scatter by 0.12 eV (33%) on average, as a standard deviation, so a median of five is itself rough. In cells of 22 films, nearly all of light elements, eight k-points, relaxing at the final settings, or single points in a second code (our DFT code) each moved the value by at most 0.006 eV (under 2%) on average, as did eight copies of the cell with one molecule, in the learned potential. A harder search from another seed found a site more than 0.05 eV lower in 1 of 30 cells, by 0.38 eV (57% of that one).", "film_alone": {"atoms_in_a_cell": {"Hf": 20, "N": 20, "O": 50, "Si": 20}, "density_g_per_cm3": 6.2, "median_gap_at_Γ_eV": {"r²SCAN+rVV10": 3.24, "rev-vdW-DF2": 2.83, "PBE0-D3(BJ)": 5.04, "r²SCAN": 3.29}}, "definitions": "A cell's energy of solution is that of moving one molecule or atom from the vacuum to the lowest site found in that cell, and is negative where it binds. The gas has to stay whole, with no new covalent bond, though it may bind to a metal's ion, and H₂O, NH₃, HF and H₂ to any cation. The potential relaxed it from dozens of starts in each cell, and r²SCAN+rVV10 from the lowest few of those. A real film also has rare sites that cells so small lack, which could hold the first of a gas more tightly. The gas's vibrations are harmonic, with the film held. One whose force constant is negative or under 0.05 eV/Å² is listed as soft, and is raised to that wherever it's used. The film's strain energy is that of its atoms as they stand, with the gas taken away, minus the relaxed film's. Two of the film's atoms count as bonded up to 0.33 Å beyond their covalent radii's sum, but not a metal to a metal, Si or Ge, nor two cations that only share an edge. A bond is listed as broken or made only if their distance also changes by more than 0.5 Å.", "cells_with_a_value": 5, "free_gas_in_r²SCAN+rVV10": {"bonds_Å": [1.111], "wavenumbers_per_cm": [2500]}, "median_energy_of_solution_eV": {"r²SCAN+rVV10": 0.04, "rev-vdW-DF2": 0.18, "PBE0-D3(BJ)": 0.14, "r²SCAN": 0.38}, "methods_with_dispersion_agree": {"on_the_sign": true, "spread_eV": 0.14}, "r²SCAN+rVV10's_median_with_the_gas's_zero-point_energy_eV": 0.1, "by_cell": {"cell 1": {"energy_above_the_free_gas_eV": {"r²SCAN+rVV10": 0.87, "rev-vdW-DF2": 0.99, "PBE0-D3(BJ)": 0.99, "r²SCAN": 1.25}, "r²SCAN+rVV10": {"zero-point_energy_above_the_free_gas's_eV": 0.07, "gas's_wavenumbers_per_cm": [140, 190, 240, 300, 320, 2450], "gas's_bonds_Å": [1.114], "nearest_contacts_Å": "N···O 2.50, N···O 2.56, N···O 2.58, N···O 2.64, N···O 2.64, N···O 2.68", "gas's_Bader_charge": -0.11, "from_its_centre_to_the_untouched_film's_nearest_atom_Å": 2.57, "film's_largest_move_Å": "O 0.19", "film's_strain_energy_eV": 0.24, "film's_bonds_changed": "none", "gas's_atoms_from_its_centre_Å": "N -0.49 -0.21 0.17; N 0.49 0.21 -0.17", "film's_atoms_within_4_Å_of_that_centre": "O -0.26 0.52 -2.68; O 0.69 1.71 2.04; O 2.41 -0.65 1.17; O -1.33 -1.59 -1.82; O -0.28 -1.71 2.26; Si -1.74 -0.17 -2.37; O 0.06 2.88 -0.65; O -2.57 0.74 -1.28; Hf -0.43 0.19 2.94; O -2.01 0.81 2.06; N 1.77 -1.50 -2.02; Si 1.29 -0.16 -2.93; Hf 3.15 -0.39 -0.80; N 2.23 1.15 -2.38; Si -1.07 -3.11 -1.31; N -1.56 -3.25 0.29; Hf 2.82 1.22 1.97; Hf 0.45 3.46 1.15; Si -0.63 -3.25 1.74; Hf 1.01 2.89 -2.51"}}, "cell 2": {"energy_above_the_free_gas_eV": {"r²SCAN+rVV10": -0.57, "rev-vdW-DF2": -0.48, "PBE0-D3(BJ)": -0.53, "r²SCAN": -0.25}, "r²SCAN+rVV10": {"zero-point_energy_above_the_free_gas's_eV": 0.04, "gas's_wavenumbers_per_cm": [90, 120, 130, 180, 210, 2490], "gas's_bonds_Å": [1.112], "nearest_contacts_Å": "N···Hf 2.63, N···O 2.92, N···N 3.05, N···N 3.11, N···O 3.14, N···O 3.17", "gas's_Bader_charge": -0.03, "from_its_centre_to_the_untouched_film's_nearest_atom_Å": 3.06, "film's_largest_move_Å": "O 0.06", "film's_strain_energy_eV": 0.02, "film's_bonds_changed": "none", "gas's_atoms_from_its_centre_Å": "N -0.20 0.47 0.23; N 0.20 -0.47 -0.23", "film's_atoms_within_4_Å_of_that_centre": "O 2.80 0.42 -1.21; Hf -1.18 2.82 0.85; N -0.16 -0.33 3.23; N -1.54 0.30 -2.88; O 1.06 1.02 -3.02; N -1.71 2.73 -1.17; O 0.16 -3.01 1.80; O 0.77 3.41 0.74; O -2.38 -2.51 0.98; Hf -1.36 -2.01 2.69; Si 2.36 1.58 -2.27; O -2.55 1.78 1.90; O -0.71 -3.21 -1.81; Si -2.32 1.73 -2.38; Si -0.11 0.28 -3.81; O -0.39 2.58 2.82; O -3.81 -0.35 0.33; O 1.92 2.95 -1.57; Si -3.45 -1.87 0.00; O -2.99 -2.10 -1.62"}}, "cell 3": {"energy_above_the_free_gas_eV": {"r²SCAN+rVV10": 0.26, "rev-vdW-DF2": 0.41, "PBE0-D3(BJ)": 0.3, "r²SCAN": 0.6}, "r²SCAN+rVV10": {"zero-point_energy_above_the_free_gas's_eV": 0.05, "gas's_wavenumbers_per_cm": [90, 100, 140, 230, 270, 2480], "gas's_bonds_Å": [1.112], "nearest_contacts_Å": "N···O 2.57, N···O 2.63, N···O 2.75, N···O 2.77, N···Si 2.92, N···O 2.98", "gas's_Bader_charge": -0.04, "from_its_centre_to_the_untouched_film's_nearest_atom_Å": 2.42, "film's_largest_move_Å": "O 0.28", "film's_strain_energy_eV": 0.17, "film's_bonds_changed": "none", "gas's_atoms_from_its_centre_Å": "N -0.23 0.50 0.04; N 0.23 -0.50 -0.04", "film's_atoms_within_4_Å_of_that_centre": "O 1.00 0.03 2.42; O -1.02 0.68 -2.41; O -1.05 -1.97 1.91; O 0.85 -1.10 -2.67; Si 0.00 -1.21 2.85; Si -0.75 -0.80 -2.92; O -1.60 -1.82 -2.01; Si 2.32 -0.89 -2.04; O 2.77 0.60 -1.59; O 2.27 2.40 0.10; Hf -1.54 2.44 -1.98; O -2.32 2.62 -0.12; O 0.33 3.24 1.58; N 2.88 -2.07 -0.95; Si 1.09 3.62 0.12; N 0.10 3.60 -1.28; O -2.56 0.92 2.71; Hf 1.49 2.07 2.93; O -3.81 -0.37 0.82; O -0.41 -3.89 -0.29"}}, "cell 4": {"energy_above_the_free_gas_eV": {"r²SCAN+rVV10": 0.04, "rev-vdW-DF2": 0.17, "PBE0-D3(BJ)": 0.14, "r²SCAN": 0.38}, "r²SCAN+rVV10": {"zero-point_energy_above_the_free_gas's_eV": 0.06, "gas's_wavenumbers_per_cm": [120, 160, 200, 260, 300, 2470], "gas's_bonds_Å": [1.113], "nearest_contacts_Å": "N···Hf 2.51, N···O 2.57, N···O 2.59, N···O 2.59, N···O 2.77, N···O 2.93", "gas's_Bader_charge": -0.05, "from_its_centre_to_the_untouched_film's_nearest_atom_Å": 2.4, "film's_largest_move_Å": "O 0.27", "film's_strain_energy_eV": 0.26, "film's_bonds_changed": "none", "gas's_atoms_from_its_centre_Å": "N -0.24 0.42 0.28; N 0.24 -0.42 -0.28", "film's_atoms_within_4_Å_of_that_centre": "O -2.13 -1.37 -0.70; O 2.62 -0.85 0.65; O 2.09 0.26 -1.94; O 1.14 2.76 -0.20; Hf 2.24 -1.62 -1.22; O -0.80 -1.53 2.50; O 1.31 -0.18 2.93; O -1.33 3.00 -0.56; Si 2.23 -1.28 2.13; Hf -2.51 -2.01 1.08; Si 0.09 3.34 -1.30; Si 1.42 1.11 -3.14; Si -0.26 -0.34 3.63; O 1.39 -2.74 2.04; O -2.88 2.02 1.29; N 0.33 2.50 -2.80; N -1.18 1.06 3.46; O -2.29 0.34 -3.22; Si -0.21 -3.10 2.48"}}, "cell 5": {"energy_above_the_free_gas_eV": {"r²SCAN+rVV10": 0.02, "rev-vdW-DF2": 0.18, "PBE0-D3(BJ)": 0.14, "r²SCAN": 0.33}, "r²SCAN+rVV10": {"zero-point_energy_above_the_free_gas's_eV": 0.07, "gas's_wavenumbers_per_cm": [140, 190, 230, 270, 370, 2450], "gas's_bonds_Å": [1.113], "nearest_contacts_Å": "N···Hf 2.45, N···O 2.45, N···O 2.52, N···Hf 2.54, N···O 2.64, N···N 2.68", "gas's_Bader_charge": -0.08, "from_its_centre_to_the_untouched_film's_nearest_atom_Å": 2.39, "film's_largest_move_Å": "O 0.28", "film's_strain_energy_eV": 0.22, "film's_bonds_changed": "none", "gas's_atoms_from_its_centre_Å": "N -0.40 0.34 -0.17; N 0.40 -0.34 0.17", "film's_atoms_within_4_Å_of_that_centre": "O 1.13 -1.44 -1.90; O 0.95 -0.32 2.63; O 0.58 2.77 -0.51; Hf -1.33 2.59 0.15; Hf 2.54 -0.41 1.55; O -0.39 0.36 -2.97; N -2.61 1.15 1.13; N 2.90 1.26 0.15; Si -0.10 -1.24 -2.92; O -1.20 -2.95 0.30; Si 2.15 2.78 -0.19; O -1.41 -2.14 -2.50; N -3.66 -0.92 -0.68; Hf -2.60 -2.68 -1.00; Si -3.83 0.03 0.70"}}}, "run_times": ["r²SCAN+rVV10 relaxation and vibrations of the free gas, in VASP (2 atoms): 443 s on 16 vCPUs (Intel Xeon).", "single points in r²SCAN+rVV10, then rev-vdW-DF2, then r²SCAN, then PBE0-D3(BJ), in VASP, 16 runs (2 to 112 atoms): 156 to 3,978 s each on 16 vCPUs (AMD EPYC, Intel Xeon).", "r²SCAN+rVV10 relaxation of the film alone, in VASP, 8 runs (110 atoms): 228 to 2,511 s each on 16 vCPUs (AMD EPYC, Intel Xeon).", "the search for sites and paths with the learned potential PET-MAD-S 1.6, 5 runs (112 atoms): 3,064 to 7,925 s each on 16 vCPUs (AMD EPYC, Intel Xeon).", "r²SCAN+rVV10 relaxation of the gas at a site, in VASP, 11 runs (112 atoms): 238 to 678 s each on 16 vCPUs (AMD EPYC, Intel Xeon).", "r²SCAN+rVV10 search for the saddle at a top, in VASP, 25 runs (112 atoms): 486 to 2,473 s each on 16 vCPUs (AMD EPYC, Intel Xeon).", "r²SCAN+rVV10 relaxations from both sides of the highest top, in VASP, 5 runs (112 atoms): 1,422 to 3,421 s each on 16 vCPUs (AMD EPYC, Intel Xeon).", "single points in r²SCAN+rVV10, in VASP, 10 runs (110 atoms): 393 to 1,165 s each on 16 vCPUs (AMD EPYC, Intel Xeon).", "r²SCAN+rVV10 vibrations of the gas in the held film, in VASP, 10 runs (112 atoms): 846 to 2,637 s each on 16 vCPUs (AMD EPYC, Intel Xeon)."]}